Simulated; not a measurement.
{"formula": "Mo4O11", "space_group": "Cc", "property": "band gap", "method": {"name": "HSE06, without phonons or spin–orbit coupling", "program": "dft", "known_error": "In our one test on a magnet of a 4d or 5d metal HSE06's gap was about 2 eV wider than the measured one, and in 44 magnetic insulators of 3d metals it missed by 0.7 eV on average."}, "notes": ["The least direct gap is taken within one spin.", "An atomic sphere holds only a third to three quarters of a 4d or 5d ion's spin.", "Coordinates of k are in the reciprocal axes of the conventional cell.", "The remaining notes are on the crystal's structure and ground state.", "The gap in r²SCAN+U may be too narrow, but a U on Mo or W can also open a gap in a crystal that is really a metal.", "r²SCAN+U can choose the wrong magnetic order, or give one to a crystal that really has none.", "With a U, an order of the d orbitals can distort a crystal far more than it really does."], "caution": "Some of these results are doubtful; see the notes after them.", "values": {"band_gap_eV": 0.46, "gap_type": "indirect, but nearly direct", "valence_top_at": "zone-boundary point k = (0.5, 0.5, 0)", "conduction_bottom_at": "Γ", "least_direct_gap_eV": 0.49, "least_direct_gap_at": "zone-boundary point k = (0.5, 0.5, 0)", "sizes_of_the_largest_moments_within_atomic_spheres_μB": {"Mo": 1.18, "O": 0.1}}, "structure": {"cell": {"a": 13.581, "b": 11.024, "c": 24.73, "beta": 93.73}, "sites": [["Mo", "4a", 0.0004, 0.0032, 0], ["Mo", "4a", 0, 0.4968, 0.5], ["Mo", "4a", 0.0056, 0.2441, 0.3236], ["Mo", "4a", 0.0056, 0.2527, 0.8237], ["Mo", "4a", 0.1637, 0.2468, 0.2036], ["Mo", "4a", 0.1637, 0.2542, 0.7037], ["Mo", "4a", 0.1646, 0.494, 0.3824], ["Mo", "4a", 0.1666, 0.0058, 0.8832], ["Mo", "4a", 0.1731, 0.24, 0.557], ["Mo", "4a", 0.1731, 0.2615, 0.057], ["Mo", "4a", 0.332, 0.4918, 0.266], ["Mo", "4a", 0.3335, 0.2572, 0.9378], ["Mo", "4a", 0.3336, 0.0079, 0.7662], ["Mo", "4a", 0.3336, 0.243, 0.4379], ["Mo", "4a", 0.4896, 0.0114, 0.6467], ["Mo", "4a", 0.4916, 0.4887, 0.1463], ["O", "4a", 0.0514, 0.3492, 0.1574], ["O", "4a", 0.0529, 0.1509, 0.6576], ["O", "4a", 0.0706, 0.1218, 0.8465], ["O", "4a", 0.0712, 0.3789, 0.3478], ["O", "4a", 0.0722, 0.3936, 0.6636], ["O", "4a", 0.0735, 0.1068, 0.1639], ["O", "4a", 0.0807, 0.247, 0.2561], ["O", "4a", 0.0811, 0.26, 0.7563], ["O", "4a", 0.0835, 0.0066, 0.948], ["O", "4a", 0.0828, 0.4933, 0.4483], ["O", "4a", 0.0845, 0.1308, 0.3526], ["O", "4a", 0.0849, 0.3703, 0.8538], ["O", "4a", 0.0894, 0.3566, 0.5403], ["O", "4a", 0.0907, 0.1437, 0.0394], ["O", "4a", 0.1113, 0.4008, 0.0467], ["O", "4a", 0.1124, 0.0999, 0.5459], ["O", "4a", 0.2179, 0.2471, 0.1261], ["O", "4a", 0.2181, 0.2537, 0.6261], ["O", "4a", 0.2283, 0.1206, 0.7213], ["O", "4a", 0.2291, 0.3809, 0.2198], ["O", "4a", 0.2456, 0.1332, 0.2267], ["O", "4a", 0.2465, 0.3683, 0.7253], ["O", "4a", 0.2481, 0.1451, 0.9141], ["O", "4a", 0.2491, 0.3552, 0.4131], ["O", "4a", 0.2489, 0.4942, 0.3182], ["O", "4a", 0.251, 0.0056, 0.8185], ["O", "4a", 0.2629, 0.1129, 0.42], ["O", "4a", 0.2631, 0.387, 0.9187], ["O", "4a", 0.2717, 0.2489, 0.5144], ["O", "4a", 0.2722, 0.2561, 0.0145], ["O", "4a", 0.3895, 0.0044, 0.6888], ["O", "4a", 0.3924, 0.4953, 0.1882], ["O", "4a", 0.4004, 0.3594, 0.2833], ["O", "4a", 0.4024, 0.1401, 0.783], ["O", "4a", 0.4154, 0.3941, 0.789], ["O", "4a", 0.4165, 0.1164, 0.9772], ["O", "4a", 0.417, 0.1063, 0.2887], ["O", "4a", 0.4172, 0.2438, 0.3846], ["O", "4a", 0.4168, 0.2534, 0.8845], ["O", "4a", 0.417, 0.384, 0.4771], ["O", "4a", 0.4346, 0.1312, 0.4829], ["O", "4a", 0.4348, 0.3694, 0.9824], ["O", "4a", 0.4446, 0.0021, 0.0779], ["O", "4a", 0.4468, 0.4975, 0.577]], "relaxed_in": "r²SCAN+U (U = 2.7 eV on Mo)", "starting_structure": "a measured one from the Crystallography Open Database"}, "ground_state": {"method": "r²SCAN+U", "program": "dft", "energy_above_hull_meV_per_atom": 4, "band_gap_eV": 0.68, "magnetic_order": "ferrimagnetic"}, "notes_on_the_results": {"notes": ["Both edges belong to the minority spin.", "HSE06 was started in more than one way, since it can stay in whichever state of an open shell it begins with.", "The run that is given began from a filling of the orbitals that a search in PBEsol+U had found, with a U on the d or f orbitals in its semilocal first stage alone.", "It ends 0.7 meV per atom below the state that HSE06 reaches from r²SCAN+U's moments alone, on the same structure.", "Another state of the electrons lies only 0.7 meV per atom above this one in HSE06, and has other magnetic moments and no gap, so the result hangs on a very small difference in energy.", "HSE06 can hold up moments and open a false gap in a compound of a 4d or 5d metal that is really a metal, as many ruthenates and molybdates are.", "The remaining notes are on the crystal's structure and ground state.", "The crystal's structure is within 0.1 Å of space group Pc.", "The crystal's relaxation began in space group P2_1/c with 60 atoms in the primitive cell, and didn't keep that symmetry.", "Against the structure on which the magnetic orders were first compared, the lowest one's relaxation shifts atoms by up to 0.13 Å."]}, "run_times": {"this_property": ["HSE06 single point with band energies, 2 runs (120 atoms, 4 k-points, bands at 1 k-point, spin-polarised): 70 to 72 min each on 32 vCPUs (Intel Xeon).", "PBEsol+U single point, 4 runs (120 atoms, 4 k-points, spin-polarised): 35 s to 2.2 min each on 16 vCPUs, summing to 4.8 min.", "PBEsol+U search for the lowest filling of the orbitals (120 atoms, 4 k-points, spin-polarised, light settings): 10 min on 32 vCPUs (AMD EPYC).", "Together these used 82 vCPU-hours."]}}